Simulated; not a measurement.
{"formula": "Rb2MnU3O11", "space_group": "R-3c", "property": "orbital make-up of the electronic states", "method": {"name": "r²SCAN+U (U = 1.7 eV on Mn and 1 eV on uranium), with Löwdin's projections of the states", "program": "dft", "known_error": "We haven't tested it with a U on an f shell, and without a U another choice of orbitals often changes a share by 10 to 60% of itself, and typically moves a centre by 0.1 eV, or by 0.3 for an early metal's d and 0.7 for a metal's p."}, "notes": ["The DFT code projects the states on free atoms' orbitals, made orthogonal by Löwdin's method, and our own script averages over energy, so counts and shares are approximate.", "A shell's centre is the mean energy of the middle 80% of its filled states, over all its element's atoms, and its marks are the means around their 10% and 90% points. Its count includes its share of the bonds, so a formally empty shell has one too.", "What a shell has below the lowest energy that is counted, as in the 2s bands of N, O and F, is left out, so its count can be short.", "Energies are from the valence-band top, and states are counted down to −12 eV, or −17 for Rb 4p. A shell may have gaps between its marks, so its centre is a mean and needn't be a level. Weight in a distant band can pull a mark far out, and the centre too.", "The U lowers the filled states of the shell that it acts on and raises the empty ones, so these figures depend on its size.", "In reality the 5f states of U are much changed by spin–orbit coupling and by correlation, which are left out, so their figures are only a rough guide.", "The shares of the highest filled and the lowest empty state are means over any states that are degenerate with them. Those within 0.3 eV can differ, since a flatter band nearby can outweigh that state.", "The rest of the states lies in shells that aren't named, such as most elements' outer s, or in no orbital, as between the atoms. Most metals' empty p shells aren't projected on, so their neighbours' counts and shares take in part of that weight.", "The d shell of U is wide enough to take in part of the neighbours' states, so its weight in the filled states can be too high.", "These states are calculated without spin–orbit coupling, which would split Rb 4p.", "The remaining notes are on the crystal's structure and ground state.", "In our tests on oxides of divalent Mn or Ni, the gap in r²SCAN with a U was mostly too narrow, by up to 1.8 eV.", "With spin–orbit coupling a gap in r²SCAN+U is usually too narrow, so it needn't be nearer the real one than the gap without.", "r²SCAN+U can choose the wrong magnetic order, or give one to a crystal that really has none."], "caution": "The crystal's structure or ground state is in some doubt; see the notes after the results.", "values": {"filled_shells": {"Rb 4p": {"electrons_per_atom": 5.9, "centre_eV": -9.24, "lower_mark_eV": -9.4, "upper_mark_eV": -8.8}, "Mn 3d": {"electrons_per_atom": 5.1, "centre_eV": -2.16, "lower_mark_eV": -4.3, "upper_mark_eV": -0.2}, "U 6d": {"electrons_per_atom": 1.7, "centre_eV": -3.77, "lower_mark_eV": -4.9, "upper_mark_eV": -2.3}, "U 5f": {"electrons_per_atom": 2.4, "centre_eV": -2.35, "lower_mark_eV": -3.7, "upper_mark_eV": -0.9}, "O 2p": {"electrons_per_atom": 4.6, "centre_eV": -2.69, "lower_mark_eV": -4.5, "upper_mark_eV": -1.0}}, "shares_within_0.3_eV_of_the_valence_band_top_percent": {"Mn 3d": 44, "O 2p": 34, "U 5f": 14, "U 6d": 2, "the rest": 5}, "shares_within_0.3_eV_of_the_conduction_band_bottom_percent": {"U 5f": 97, "O 2p": 2, "U 6d": 1, "the rest": 1}, "shares_of_the_highest_filled_state_percent": {"O 2p": 49, "Mn 3d": 30, "U 5f": 15, "the rest": 6}, "shares_of_the_lowest_empty_state_percent": {"U 5f": 98, "O 2p": 1}, "other_spins_edge_below_the_valence_band_top_eV": 0.43, "other_spins_edge_above_the_conduction_band_bottom_eV": 0.04, "top_and_bottom_have_opposite_spins": false}, "structure": {"cell": {"a": 6.861, "c": 37.662}, "sites": [["Rb", "12c", 0, 0, 0.1729], ["Mn", "6b", 0, 0, 0], ["U", "18e", 0.3672, 0, 0.25], ["O", "12c", 0, 0, 0.0953], ["O", "18e", 0.7486, 0, 0.25], ["O", "36f", 0.0225, 0.2734, 0.5336]], "relaxed_in": "r²SCAN+U (U = 1.7 eV on Mn and 1 eV on uranium)", "starting_structure": "a measured one from the Crystallography Open Database"}, "ground_state": {"method": "r²SCAN+U", "program": "dft", "energy_above_hull_meV_per_atom": 0, "magnetic_order": "ferromagnetic"}, "notes_on_the_results": {"notes": ["The highest energy at which Rb 4p holds most of the states is −9.03 eV, and the next band begins 3.65 eV above that.", "The remaining notes are on the crystal's structure and ground state.", "The ground state's band edges weren't searched for again with spin–orbit coupling, so its gap with that may be too wide."]}, "run_times": {"this_property": ["r²SCAN+U single point with density of states (34 atoms, 5×5×5 k-mesh, 10×10×10 k-mesh for the density of states, spin-polarised): 11 min on 16 vCPUs (AMD EPYC)."]}}